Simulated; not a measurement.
{"formula": "Pb2ScPaO6", "space_group": "C2/m", "property": "effective masses", "method": {"name": "r²SCAN without spin–orbit coupling or phonons, as the bare bands' conductivity masses, averaged over each edge's carriers at 300 K", "program": "The DFT code and BoltzTraP2 26.3.1", "known_error": "We have no test on f bands, whose masses depend strongly on the functional."}, "notes": ["A carrier's mass is the harmonic mean over directions.", "The distance to the next band is the least at one k-point, among the states within 0.1 eV of the edge.", "In reality an actinide's 5f bands are much changed by spin–orbit coupling and by correlation, which are left out, so the figures for any edge that is made of them are only a rough guide.", "Coordinates of k are in the reciprocal axes of the conventional cell.", "The remaining notes are on the crystal's structure and ground state.", "Few compounds of Pa have been made, so a missing competing phase is likelier than usual.", "Where empty 5f levels set the gap, that in r²SCAN can be far narrower than a hybrid functional's, and we haven't tested it against measurement.", "With spin–orbit coupling a gap in r²SCAN is usually too narrow, so it needn't be nearer the real one than the gap without."], "structure": {"cell": {"a": 10.106, "b": 5.938, "c": 6.091, "beta": 125.39}, "sites": [["Pb", "4i", 0.2548, 0, 0.7924], ["Sc", "2a", 0, 0, 0], ["Pa", "2d", 0, 0.5, 0.5], ["O", "4i", 0.2495, 0, 0.328], ["O", "8j", 0.0566, 0.2471, 0.8136]], "relaxed_in": "r²SCAN", "starting_structure": "a calculated one from the Alexandria database"}, "values": {"electron_mass_mₑ": 0.39, "electron_masses_by_direction_mₑ": {"at 4° from the normal to the bc plane": 0.25, "along b": 0.41, "at 4° from c": 0.71}, "electron_density_of_states_mass_mₑ": 0.41, "effective_density_of_conduction_states_at_300_K_per_cm3": 6.5e+18, "conduction_bottom_at": "zone-boundary point k = (1, 0, 0)", "distance_to_the_next_conduction_band_eV": 0.66, "hole_mass_mₑ": 0.82, "hole_masses_by_direction_mₑ": {"at 5° from c": 0.68, "along b": 0.81, "at 5° from the normal to the bc plane": 1.1}, "hole_density_of_states_mass_mₑ": 1.5, "effective_density_of_valence_states_at_300_K_per_cm3": 4.7e+19, "valence_top_at": "zone-boundary point k = (0.5, 0.5, −0.5)", "distance_to_the_next_valence_band_eV": 0.64}, "ground_state": {"method": "r²SCAN", "program": "dft", "energy_above_hull_meV_per_atom": 66, "magnetic_order": "none"}, "run_times": {"this_property": ["r²SCAN single point with band energies (10 atoms, 4×4×4 k-mesh, bands at 100 k-points): 18 s on 4 vCPUs (Intel Xeon).", "r²SCAN single point with band energies, 4 runs (10 atoms, 4×4×4 k-mesh): from 5 s (bands at 261 k-points) to 14 s (bands at 320 k-points) on 16 vCPUs, summing to 36 s.", "BoltzTraP2, band interpolation and Boltzmann transport (10 atoms, 3 bands, 597 irreducible k-points): 4 s on 4 vCPUs (AMD EPYC).", "Together these used 11 vCPU-minutes."]}}